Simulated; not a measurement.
{"formula": "SmBS3", "space_group": "Pna2_1", "property": "surface energy and band edges", "of": {"face": "(1 0 0)", "termination": "half a plane of S, with Sm at 0.90 Å, B at 1.09 Å, S at 1.32 Å, S at 1.55 Å, S at 2.20 Å, S at 2.44 Å, B at 2.67 Å, Sm at 2.86 Å and 2 S at 3.73 Å beneath it as cut"}, "method": {"name": "r²SCAN on a slab, with HSE06 for the band edges that are marked so", "program": "our DFT code", "known_error": "In our tests on ten faces, ionisation energies were on average 0.4 eV off in HSE06 and 0.8 in r²SCAN, and up to 1.1 and 1.7 too low (MgO), and seven faces' affinities 0.3 and 0.4 eV off on average, and up to 0.9 and 1.2; the surface energy is untested."}, "notes": ["The band edges are the crystal's own, and leave out the face's states in the gap.", "The cut leaves half of one plane on each side, and a face that ends in a whole plane can have very different values.", "The cut breaks 11.1 Sm–S (2.88 to 3.00 Å) bonds per nm², for the two new faces together.", "The band edges leave out the 4f levels of Sm, which may really lie in the gap and set the ionisation energy or the affinity.", "The slab is bare and stoichiometric. A learned potential (PET-OMat) chose its cut and starting positions, from which r²SCAN relaxed it, with its middle held. A reconstruction may have been missed.", "The remaining notes are on the crystal's structure and ground state.", "Sm is calculated as trivalent, with its 4f electrons held in the core, so their moment and levels are left out. Its PAW file is pslibrary's, regenerated with an added f projector that was set by agreement with VASP.", "Sm's empty 4f level may really lie below the conduction band, and narrow the gap.", "The gap in r²SCAN is usually too narrow, unless a real 4f level lies inside it."], "values": {"surface_energy_J_per_m2": 0.44, "ionisation_energy_eV": 6.19, "electron_affinity_eV": 3.49, "ionisation_energy_hse06_eV": 6.59, "electron_affinity_hse06_eV": 3.28, "gap_at_face_eV": 2.34, "filled_surface_states_above_valence_top_eV": 0.37, "tensile_surface_stress_averaged_over_directions_N_per_m": 0.8, "outer_atoms_move_out_from_slab_middle_A": {"S": 0.07}}, "structure": {"cell": {"a": 7.389, "b": 6.078, "c": 8.854}, "sites": [["Sm", "4a", 0.1177, 0.0619, 0], ["B", "4a", 0.1435, 0.5998, 0.1697], ["S", "4a", 0.0043, 0.3867, 0.5082], ["S", "4a", 0.1741, 0.8318, 0.2976], ["S", "4a", 0.2061, 0.8655, 0.6988]], "relaxed_in": "r²SCAN", "starting_structure": "a measured one from the Crystallography Open Database", "slab": {"atoms": 60, "thickness_A": 22.2, "surface_cell": {"a": 6.08, "b": 8.85, "gamma": 90.0}}}, "ground_state": {"method": "r²SCAN", "program": "our DFT code", "energy_above_hull_meV_per_atom": 0, "magnetic_order_without_4f_moments": "none"}, "run_times": {"this_property": ["The learned potential PET-OMat, first guess at the structure, which DFT may not use (20 atoms): 11 s on 4 vCPUs (AMD EPYC).", "The learned potential PET-OMat, screening and relaxations of candidate slabs, 3 runs (at most 128 atoms): from 1.7 min (1 face) to 11 min (13 faces) on 16 vCPUs (AMD EPYC), summing to 15 min.", "Our DFT code, r²SCAN relaxation in a fixed cell, 6 runs (cell with vacuum): from 23 s (40 atoms, 6 k-points, 5 steps) to 62 s (100 atoms, 4 k-points, 7 steps) on 16 vCPUs (AMD EPYC), summing to 3.5 min.", "Our DFT code, r²SCAN single point, 7 runs (cell with vacuum): from 17 s (60 atoms, 4 k-points) to 49 s (100 atoms, 9 k-points) on 16 vCPUs (AMD EPYC), summing to 3.0 min.", "Our DFT code, r²SCAN single point, 5 runs: from 14 s (20 atoms, 36 k-points) to 27 s (40 atoms, 4 k-points, cell with vacuum) on 4 vCPUs (AMD EPYC), summing to 1.8 min.", "Our DFT code, r²SCAN single point with band energies, 3 runs (cell with vacuum): from 33 s (60 atoms, 12 k-points, bands at 16 k-points) to 1.7 min (100 atoms, 9 k-points, bands at 14 k-points) on 16 vCPUs (AMD EPYC), summing to 3.3 min.", "Our DFT code, r²SCAN single point with band energies, 2 runs (20 atoms, bands at 1 k-point): 15 s (24 k-points) and 18 s (36 k-points) on 4 vCPUs (AMD EPYC).", "Our DFT code, HSE06 single point with band energies (20 atoms, 36 k-points, bands at 2 k-points): 3.2 min on 16 vCPUs (AMD EPYC).", "Our DFT code, HSE06 single point, 3 runs (4 k-points, cell with vacuum): from 5.6 min (40 atoms) to 33 min (60 atoms) on 16 vCPUs (AMD EPYC), summing to 46 min.", "Together these used 20 vCPU-hours.", "These runs were for 3 cuts of its faces together."]}}